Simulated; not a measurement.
{"formula": "Sb8Se9S3", "space_group": "P-1", "property": "vacancy", "of": {"defect": "Sb vacancy", "charge": 0}, "method": {"name": "r²SCAN+rVV10 supercell, relaxed in a fixed cell", "program": "dft", "known_error": "In 25 pure metals the vacancy's energy was 0.3 eV from the measured one on average and up to 1.1 eV off, and five vacancies other than O's in compounds with a gap were 0.2 to 1.1 eV too low; no alloy or metallic compound was checked, and of magnetic compounds only two oxides, whose O vacancies were 0.3 and 0.9 eV too high."}, "notes": ["Only the neutral defect was calculated, though in a crystal with a gap a charged one may cost less.", "An element's sites are numbered in the order in which the structure lists them.", "The values leave out spin–orbit coupling.", "The remaining notes are on the crystal's structure and ground state.", "Without spin–orbit coupling, a narrow gap in r²SCAN+rVV10 of a compound of Sb, Te, Hg or Tl can be too wide as well as too narrow."], "structure": {"cell": {"a": 7.898, "b": 11.54, "c": 12.559, "alpha": 90.37, "beta": 108.2, "gamma": 90.02}, "sites": [["Sb", "2i", 0.0493, 0.0288, 0.3581], ["Sb", "2i", 0.1053, 0.171, 0.9699], ["Sb", "2i", 0.1381, 0.6721, 0.5292], ["Sb", "2i", 0.1985, 0.5413, 0.1464], ["Sb", "2i", 0.3139, 0.4683, 0.8601], ["Sb", "2i", 0.3562, 0.3255, 0.4668], ["Sb", "2i", 0.3852, 0.8298, 0.0282], ["Sb", "2i", 0.4452, 0.9642, 0.6465], ["Se", "2i", 0.0241, 0.306, 0.7915], ["Se", "2i", 0.0596, 0.4459, 0.3689], ["Se", "2i", 0.098, 0.6306, 0.9469], ["Se", "2i", 0.2277, 0.8086, 0.7103], ["Se", "2i", 0.2669, 0.1867, 0.2876], ["Se", "2i", 0.3109, 0.0521, 0.8715], ["Se", "2i", 0.3503, 0.8682, 0.4486], ["Se", "2i", 0.4382, 0.5566, 0.6272], ["Se", "2i", 0.4806, 0.6962, 0.2111], ["S", "2i", 0.1478, 0.1194, 0.5452], ["S", "2i", 0.1834, 0.9383, 0.1169], ["S", "2i", 0.3996, 0.382, 0.0477]], "relaxed_in": "r²SCAN+rVV10", "starting_structure": "an ordered model of a disordered alloy, made by putting other elements into a structure from the Materials Project or the Crystallography Open Database and relaxing it with the learned potential PET-OMat"}, "values": {"formation_energy_with_its_atom_put_in_its_element_eV": null, "element_as": null, "change_of_net_moment_muB": null}, "ground_state": {"method": "r²SCAN+rVV10", "program": "dft", "energy_above_hull_meV_per_atom": 3, "magnetic_order": "none"}, "notes_on_the_results": {"notes": ["Its energy isn't settled. Of the 62 atoms over 5.1 Å away, it moves 1 by more than the 0.5 Å that is allowed. The largest such move is Sb's 0.55 Å, so the supercell may be too small for it, or the crystal unstable. In a supercell of 80 atoms that repeats every 12.6 Å, the calculation gave 2.03 eV for the vacancy on Sb7, against rhombohedral Sb (space group R-3m). That is after 0.06 eV was taken off, by an estimate, for electrons or holes that crowd the bands. A lone vacancy's energy in this crystal may be very different, so nothing here counts as a value. A learned potential (PET-OMat) gave DFT its first guess. 12 further starting structures for DFT, on three of the sites, had a new bond between two of the vacancy's anions. Those gave no clearly lower form."]}, "run_times": {"this_property": ["The learned potential PET-OMat, relaxations of a supercell with a vacancy (79 atoms, 8 defect positions): 2.1 min on 16 vCPUs (Intel Xeon).", "r²SCAN+rVV10 relaxation in a fixed cell, 34 runs (8 k-points): from 2.2 min (79 atoms, 6 steps) to 9.8 min (79 atoms, spin-polarised, 11 steps) on 16 vCPUs (AMD EPYC), summing to 2.6 h.", "r²SCAN+rVV10 relaxation in a fixed cell, 9 runs (79 atoms, 8 k-points): from 8 s (8 steps) to 19 s (spin-polarised, 13 steps) on one H100 GPU, summing to 1.8 min.", "r²SCAN+rVV10 single point, 73 runs (79 atoms, 8 k-points): from 62 s to 5.7 min (spin-polarised) on 16 vCPUs, summing to 3.3 h.", "r²SCAN+rVV10 single point, 14 runs (79 atoms, 8 k-points, spin-polarised): 7 to 9 s each on one H100 GPU, summing to 1.7 min.", "r²SCAN+rVV10 single point, 2 runs (40 atoms, 16 k-points): 95 s to 1.8 min each on 4 vCPUs (Intel Xeon).", "Together these used 96 vCPU-hours and 3.5 min of an H100.", "Its runs, timed or not, include those on the perfect crystal, but not any shared ones behind its element's energy."]}}